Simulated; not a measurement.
{"series": "Guests making the same hops into vacancies of amorphous Cu₅₀Zr₅₀, in which only the guest changes", "guest": "Zn", "host": "amorphous Cu₅₀Zr₅₀", "what": "One Zn atom on a site of Cu or Zr, hopping into a vacancy of that site's element beside it. A real glass needn't diffuse by vacancies, which can close up, above all when it's warm.", "method": "Plane-wave PAW DFT in our DFT code, in neutral cells at the host's own lattice, with a Gaussian smearing of 0.1 eV and no vibrational terms. r²SCAN relaxed the atoms to about 0.025 eV/Å, and ran climbing-image elastic bands to 0.06, at the one k-point (¼, ¼, ¼) and without the program's default test that a top has only one unstable direction. Its energies are single points with a search for lower electronic states, on a shifted 2×2×2 mesh, with a smooth cutoff centred on 510 eV, and are extrapolated to no smearing. PBEsol and RPBE have the same structures, scaled to the host's volume in that functional, with no relaxation or search of their own, so a very low barrier can come out negative. They start from r²SCAN's state, or for a foreign guest from V to Ni afresh, with a moment on it.", "search": "The learned potential PET-MAD-S 1.6 tried 96 random vacancies, each with up to three of its nearest like atoms. 54 stayed open at both ends of a hop with a barrier, and each took its easiest such hop. r²SCAN ran 12 of them for the host's own atom, and these are among those that it confirmed. So they aren't a fair sample of all its sites, and probably favour that atom over a guest. A guest starts from that atom's band. The potential also relaxed three bowed paths for it, and r²SCAN ran the lowest that went another way, if that was about as low. Other neighbours' hops, and the vacancy's way back round the guest, weren't tried.", "definitions": "The substitution energy is that of exchanging a host atom for the guest, with both elements as reservoirs. It and the binding count from any lower state to which the host relaxed once its atom was put back (host_settled_by_eV). A vacancy's formation energy is against its own element too. The binding is positive where the guest makes the vacancy cheaper to form. The barrier is the path's top over its start. The activation over the host's own atom is the guest's barrier, less that atom's on the same hop and less the binding. An element's reference is its crystal, relaxed in each functional: hexagonal close-packed Zn; face-centred cubic Cu; hexagonal close-packed Zr. A rate is (kT/h) exp(−barrier/kT), with that prefactor assumed, for a guest that is already at the start. It ignores the hop back, and so is no rate of diffusion. Neighbours lie within 0.45 Å of the sum of the two covalent radii. Charges and volumes are Bader's, and are null where the program warned of unstable basins at or beside the guest, and for Be, whose charges proved erratic. Moments are Hirshfeld's, and in a host that is otherwise no magnet a small one on the cell alone may be an artefact. atoms_near lists those within 3.6 Å of the guest, by their x, y and z from it in Å. band is at the one k-point, and gives each image's distance of the guest from its start in Å, and its energy in eV. Of the other bands, an unfinished one was usually stopped as too high, so its top is no saddle, and one to no well ends under 0.05 eV below its top. band's_warnings are the program's own codes. estimated_change_at_a_relaxed_volume_eV comes from the pressures and the bulk modulus, and isn't included in any value.", "lab_check": "This missed its check. In 14 cases in glasses of metals alone, changes between guests in the main method's mean activation over the host's own atom were set against those in measured activation energies of diffusion (Hahn et al., 1987; Dörner and Mehrer, 1991; Sharma et al., 1994; Faupel et al., 2003). They were off by a mean of 0.28 eV, or 99% of their measured size, and 3 of the 6 over 0.3 eV had the right sign. No barrier, binding, substitution energy or vacancy's energy was checked by itself.", "known_errors": "Sites differ, and one guest's barriers in one host scatter by a median 60% of their mean. A missed path leaves a barrier too high. Twice as many bowed paths from another seed moved 48 barriers by a mean of 0.000 eV (0.0% of their mean size). Going from the one k-point to the mesh moved 1309 barriers of voids and vacancies by a mean of 0.05 eV (5% of their mean size), and a 3×3×3 mesh then moved 16 voids' barriers by a mean of 0.02 eV (1% of their mean size). VASP's r²SCAN, on the same structures, differed from 23 barriers by a mean of 0.005 eV (0.5% of their mean size). The test of a top's order left 13 voids' barriers unchanged, 12 of them in metallic glasses. Three more, in trial cells of nitrides, gave no comparison, as the repeat found a lower start. No larger cell was tried.", "the_host": {"cells": "3 periodic cells with no surface, chosen from four or five for a low energy and no strong Bragg peak, though so small a cell can be partly ordered or demixed. Learned potentials quenched them from the melt (NEP89, under 1 GPa, at about 1 and 6 K/ps). The learned PET-MAD-S 1.6 annealed each briefly and kept whichever of 530 or more local disturbances, swaps of unlike atoms among them, lowered it, and r²SCAN relaxed it to about zero stress. Such a glass can still settle further, and a deposited film can be more porous, less pure or crystalline.", "atoms_in_a_cell": {"Cu": 50, "Zr": 50}, "in_r²SCAN_without_spin": {"density_g_cm3": 7.39, "one_cell's_rough_bulk_modulus_GPa": 120, "states_at_the_Fermi_level_per_eV_and_atom": 0.82}}, "over_the_hops": {"on_Cu_sites": {"substitution_energy_eV": {"count": 3, "mean": {"r²SCAN": -0.15, "PBEsol": -0.11, "RPBE": -0.07}, "r²SCAN's_range": [-0.23, -0.1], "r²SCAN's_standard_error": 0.04, "methods'_agreement_beyond_0.05_eV": {"on_each_member's_sign": {"agree": 1, "disagree": 0, "too_close_to_tell": 2}, "on_each_pair's_order": {"agree": 2, "disagree": 0, "too_close_to_tell": 1}}}, "binding_to_the_vacancy_eV": {"count": 1, "mean": {"r²SCAN": -0.02, "PBEsol": -0.01, "RPBE": 0.02}, "methods'_agreement_beyond_0.05_eV": {"on_each_member's_sign": {"agree": 0, "disagree": 0, "too_close_to_tell": 1}}}, "barrier_eV": {"count": 1, "mean": {"r²SCAN": 0.29, "PBEsol": 0.31, "RPBE": 0.28}, "methods'_agreement_beyond_0.05_eV": {"on_each_member's_sign": {"agree": 1, "disagree": 0}}}, "activation_over_the_host's_own_atom_eV": {"count": 1, "mean": {"r²SCAN": -0.26, "PBEsol": -0.26, "RPBE": -0.24}, "methods'_agreement_beyond_0.05_eV": {"on_each_member's_sign": {"agree": 1, "disagree": 0}}}}, "on_Zr_sites": {"substitution_energy_eV": {"count": 1, "mean": {"r²SCAN": 0.1, "PBEsol": 0.09, "RPBE": 0.1}, "methods'_agreement_beyond_0.05_eV": {"on_each_member's_sign": {"agree": 1, "disagree": 0}}}, "binding_to_the_vacancy_eV": null, "barrier_eV": null, "activation_over_the_host's_own_atom_eV": null}}, "hops": [{"hop": 1, "cell": 1, "between_sites_of": "Cu", "doubts": ["Some of these results are doubtful; see the notes after them."], "barrier_eV": {"r²SCAN": 0.29, "PBEsol": 0.31, "RPBE": 0.28}, "end_over_start_eV": {"r²SCAN": 0.24, "PBEsol": 0.34, "RPBE": 0.38}, "substitution_energy_eV": {"r²SCAN": -0.1, "PBEsol": -0.07, "RPBE": -0.05}, "binding_to_the_vacancy_eV": {"r²SCAN": -0.02, "PBEsol": -0.01, "RPBE": 0.02}, "activation_over_the_host's_own_atom_eV": {"r²SCAN": -0.26, "PBEsol": -0.26, "RPBE": -0.24}, "barrier_of_the_host's_own_atom_eV": {"r²SCAN": 0.57, "PBEsol": 0.59, "RPBE": 0.5}, "vacancy's_formation_energy_with_no_guest_eV": {"r²SCAN": 0.63, "PBEsol": 0.57, "RPBE": 0.49}, "log10_of_the_hop's_rate_per_s": {"100 °C": {"r²SCAN": 9.0, "PBEsol": 8.7, "RPBE": 9.1, "spread": 0.4}, "400 °C": {"r²SCAN": 11.0, "PBEsol": 10.8, "RPBE": 11.1, "spread": 0.3}}, "in_r²SCAN": {"with_no_vacancy": {"distance_from_the_site_Å": 0.1, "neighbours": {"Cu": {"count": 4, "shortest_Å": 2.41, "mean_Å": 2.6}, "Zr": {"count": 6, "shortest_Å": 2.74, "mean_Å": 2.83}}, "charge_e": -0.72, "volume_Å³": 16.7, "moment_μB": 0.0}, "at_the_start": {"neighbours": {"Cu": {"count": 3, "shortest_Å": 2.58, "mean_Å": 2.69}, "Zr": {"count": 6, "shortest_Å": 2.74, "mean_Å": 2.84}}, "charge_e": -0.77, "volume_Å³": 18.4, "moment_μB": 0.0}, "at_the_top": {"neighbours": {"Cu": {"count": 2, "shortest_Å": 2.48, "mean_Å": 2.5}, "Zr": {"count": 6, "shortest_Å": 2.72, "mean_Å": 3.0}}, "charge_e": -0.57, "volume_Å³": 19.0, "moment_μB": 0.0, "atoms_near": "Cu -0.94 -2.12 -0.90; Cu -0.08 1.67 -1.87; Zr 2.26 -1.13 1.03; Zr -2.25 1.71 -0.37; Zr -2.24 -1.21 1.43; Zr 1.50 2.60 0.20; Cu 1.41 -2.47 -1.18; Cu 0.15 -0.99 -2.96; Zr 2.33 0.33 -2.07; Zr 0.07 -0.42 3.32; Cu -3.17 -0.82 -0.98; Cu -1.80 0.38 -3.02; Cu -2.20 1.48 2.43"}, "moving_most_across_the_top": "the guest", "at_the_end": {"neighbours": {"Cu": {"count": 5, "shortest_Å": 2.35, "mean_Å": 2.53}, "Zr": {"count": 5, "shortest_Å": 2.78, "mean_Å": 2.98}}, "charge_e": -0.49, "volume_Å³": 17.3, "moment_μB": 0.0}, "jump_Å": 2.06, "neighbours_left_behind": 4, "other_atoms_that_moved_over_1_Å": [], "band": [[0.0, 0.0], [0.4, 0.06], [0.8, 0.25], [1.3, 0.35], [1.8, 0.32], [2.0, 0.25], [2.1, 0.21]], "moved_with_spin": false, "rise_in_the_cell's_pressure_from_start_to_top_GPa": 0.14, "estimated_change_at_a_relaxed_volume_eV": {"barrier": 0.01}}, "notes_on_the_results": {"doubts": ["The end lies under 0.05 eV below the top, on the band or in the single points, so the guest may fall straight back."]}}, {"hop": 2, "cell": 1, "between_sites_of": "Zr", "no_barrier": "Beside this guest, a host atom (Cu) moved into the vacancy, so the guest doesn't make this hop.", "no_binding": "The vacancy didn't stay open beside this guest.", "substitution_energy_eV": {"r²SCAN": 0.1, "PBEsol": 0.09, "RPBE": 0.1}, "barrier_of_the_host's_own_atom_eV": {"r²SCAN": 0.26, "PBEsol": 0.25, "RPBE": 0.29}, "vacancy's_formation_energy_with_no_guest_eV": {"r²SCAN": 2.32, "PBEsol": 2.31, "RPBE": 2.01}, "in_r²SCAN": {"with_no_vacancy": {"distance_from_the_site_Å": 0.1, "neighbours": {"Cu": {"count": 5, "shortest_Å": 2.61, "mean_Å": 2.67}, "Zr": {"count": 7, "shortest_Å": 2.98, "mean_Å": 3.16}}, "charge_e": -0.28, "volume_Å³": 16.8, "moment_μB": 0.0}, "at_the_start": {"neighbours": {"Cu": {"count": 5, "shortest_Å": 2.59, "mean_Å": 2.65}, "Zr": {"count": 6, "shortest_Å": 2.89, "mean_Å": 3.04}}, "charge_e": -0.45, "volume_Å³": 17.3, "moment_μB": 0.0, "cell's_moment_μB": 1.1, "atoms_near": "Cu -1.56 -2.04 0.28; Cu -1.32 0.31 -2.22; Cu 1.65 1.71 1.20; Cu -0.97 2.09 1.38; Cu 0.58 -2.22 1.45; Zr 2.59 -1.27 0.16; Zr -1.24 -0.48 2.73; Zr -2.98 0.39 0.43; Zr 0.05 2.93 -0.86; Zr 0.16 -2.48 -1.81; Zr 1.65 0.13 -2.68"}}}, {"hop": 3, "cell": 2, "between_sites_of": "Cu", "no_barrier": "Beside this guest, a host atom (Zr) moved into the vacancy, so the guest doesn't make this hop.", "no_binding": "The vacancy didn't stay open beside this guest.", "substitution_energy_eV": {"r²SCAN": -0.23, "PBEsol": -0.18, "RPBE": -0.15}, "barrier_of_the_host's_own_atom_eV": {"PBEsol": 1.83}, "vacancy's_formation_energy_with_no_guest_eV": {"PBEsol": 1.41, "RPBE": 1.33}, "in_r²SCAN": {"with_no_vacancy": {"distance_from_the_site_Å": 0.0, "neighbours": {"Cu": {"count": 1, "shortest_Å": 2.62, "mean_Å": 2.62}, "Zr": {"count": 9, "shortest_Å": 2.74, "mean_Å": 2.91}}, "charge_e": null, "moment_μB": 0.0, "cell's_moment_μB": 2.3}, "at_the_start": {"neighbours": {"Cu": {"count": 2, "shortest_Å": 2.4, "mean_Å": 2.66}, "Zr": {"count": 9, "shortest_Å": 2.76, "mean_Å": 2.98}}, "charge_e": -1.23, "volume_Å³": 20.5, "moment_μB": 0.0, "cell's_moment_μB": 1.0}}}, {"hop": 4, "cell": 3, "between_sites_of": "Cu", "no_barrier": "From both sites the guest relaxed to within 1 Å of one place, so it makes no hop between them.", "no_binding": "The guest's places with and without the vacancy are 2.2 Å apart, so the difference between two sites would count as binding.", "doubts": ["At the start, the guest lies over 1 Å from its place in the hop of the host's own atom."], "substitution_energy_eV": {"r²SCAN": -0.12, "PBEsol": -0.07, "RPBE": -0.02}, "barrier_of_the_host's_own_atom_eV": {"r²SCAN": 0.12, "PBEsol": 0.07, "RPBE": 0.08}, "in_r²SCAN": {"with_no_vacancy": {"distance_from_the_site_Å": 0.0, "neighbours": {"Cu": {"count": 3, "shortest_Å": 2.43, "mean_Å": 2.51}, "Zr": {"count": 6, "shortest_Å": 2.68, "mean_Å": 2.78}}, "charge_e": null, "moment_μB": 0.0, "cell's_moment_μB": 1.9}, "at_the_start": {"neighbours": {"Cu": {"count": 4, "shortest_Å": 2.59, "mean_Å": 2.68}, "Zr": {"count": 7, "shortest_Å": 2.92, "mean_Å": 2.97}}, "charge_e": null, "moment_μB": 0.0, "cell's_moment_μB": 1.3}}}], "run_times": ["r²SCAN relaxations and elastic bands in our DFT code, for a hop into a vacancy, 6 runs (99 atoms): 22 to 49 s each on one H100.", "searches for lower electronic states, and single points in r²SCAN, PBEsol and RPBE, in our DFT code, 6 runs (99 to 100 atoms): 63 to 304 s each on one H200.", "a search for paths on the learned potential PET-MAD-S 1.6, 4 runs (99 atoms): 153 to 505 s each on 4 vCPUs (AMD EPYC, Intel Xeon).", "searches for lower electronic states, and single points in r²SCAN, PBEsol and RPBE, in our DFT code, 9 runs (99 to 100 atoms): 48 to 267 s each on one H100.", "r²SCAN relaxations in our DFT code, of a guest on the host's site, 4 runs (100 atoms): 152 to 202 s each on 8 vCPUs (AMD EPYC 9755).", "r²SCAN relaxations and elastic bands in our DFT code, for a hop into a vacancy, 2 runs (99 atoms): 30 to 34 s each on one H200.", "r²SCAN relaxation of an element's crystal in our DFT code, 3 runs (1 to 2 atoms): 9 to 12 s each on 8 vCPUs (AMD EPYC).", "PBEsol relaxation of an element's crystal in our DFT code, 3 runs (1 to 2 atoms): 6 to 8 s each on 8 vCPUs (AMD EPYC).", "RPBE relaxation of an element's crystal in our DFT code, 3 runs (1 to 2 atoms): 7 to 9 s each on 8 vCPUs (AMD EPYC)."]}